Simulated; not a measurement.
{"formula": "Sr2AlSbO6", "space_group": "Fm-3m", "property": "Seebeck coefficient against doping and temperature", "of": {"carriers": "electrons"}, "method": {"name": "Boltzmann equation at a constant relaxation time, on HSE06's bands with spin–orbit coupling, as our own script fitted them to its levels and r²SCAN's", "program": "The DFT code and BoltzTraP2 26.3.1"}, "notes": ["BoltzTraP2 interpolated the bands from 66 k-points that symmetry leaves distinct, and misses further points near the edges by about 1 meV.", "Each mass is that of one parabolic band with as many electrons and the same conductivity or Seebeck coefficient.", "While one sign of carrier conducts, the coefficient depends on how the relaxation time changes with energy, and not on its length. The second set of values has scattering in proportion to the density of states, which in doped crystals missed measurements by more, nearly always falling short, and sometimes had the wrong sign.", "The highest power factor is sought among the dopings of 10¹⁷ to 10²¹ per cm³ that give the coefficient the carriers' own sign, and leave the Fermi level within 0.5 eV of the gap.", "Doping only moves the Fermi level in the static crystal's bands, which is crude at 10²¹ per cm³. Phonon drag and polarons are left out, and whether the crystal can be so doped or so heated isn't calculated.", "The remaining notes are on the crystal's structure and ground state.", "The gap in r²SCAN is typically 20 to 30% too narrow, by our tests."], "caution": "Some of these results are doubtful; see the notes after them.", "values": {"net_doping_per_cm3": [1e+18, 1e+19, 1e+20, 1e+21], "seebeck_coefficient_microvolt_per_K": {"300 K": [-347, -163, -46, null], "600 K": [-437, -244, -88, null], "900 K": [-491, -295, -123, null]}, "seebeck_coefficient_with_scattering_by_density_of_states_microvolt_per_K": {"300 K": [-298, -124, -27, null], "600 K": [-388, -198, -56, null], "900 K": [-440, -246, -83, null]}, "conductivity_over_relaxation_time_1e18_per_ohm_m_s": {"300 K": [0.087, 0.86, 8.0, null], "600 K": [0.084, 0.83, 7.9, null], "900 K": [0.082, 0.81, 7.7, null]}, "fermi_level_above_the_conduction_band_bottom_eV": {"300 K": [-0.04, 0.04, 0.23, null], "600 K": [-0.13, 0.0, 0.22, null], "900 K": [-0.25, -0.06, 0.21, null]}, "conductivity_mass_in_electron_masses": {"300 K": [0.32, 0.33, 0.35, null], "600 K": [0.34, 0.34, 0.36, null], "900 K": [0.35, 0.35, 0.37, null]}, "seebeck_mass_in_electron_masses": {"300 K": [0.32, 0.32, 0.33, null], "600 K": [0.32, 0.32, 0.33, null], "900 K": [0.33, 0.33, 0.33, null]}, "highest_power_factor_over_relaxation_time_1e10_W_per_m_K2_s": {"300 K": 2.3, "600 K": 6.5, "900 K": 12}, "doping_at_that_power_factor_per_cm3": {"300 K": 2e+19, "600 K": 5e+19, "900 K": 8e+19}, "seebeck_coefficient_at_that_power_factor_microvolt_per_K": {"300 K": -129, "600 K": -131, "900 K": -135}, "gap_of_these_bands_eV": 4.13}, "structure": {"cell": {"a": 7.771}, "sites": [["Sr", "8c", 0.25, 0.25, 0.25], ["Al", "4a", 0, 0, 0], ["Sb", "4b", 0.5, 0.5, 0.5], ["O", "24e", 0.2464, 0, 0]], "relaxed_in": "r²SCAN", "starting_structure": "a calculated one from the Open Quantum Materials Database"}, "ground_state": {"method": "r²SCAN", "program": "dft", "energy_above_hull_meV_per_atom": 0, "magnetic_order": "none"}, "notes_on_the_results": {"notes": ["The bands are r²SCAN's, corrected by a fit to HSE06's own levels at 39 k-points. Near the edges the fit misses a point that is left out of it by about 1 meV, on average.", "The bands have a gap of 4.13 eV, against a gap of 3.14 eV in r²SCAN with spin–orbit coupling.", "Within 0.3 eV of their bottom, the conduction bands have minima at Γ (one valley).", "A null Seebeck coefficient at one doping is where the Fermi level would lie over 0.5 eV beyond the gap, which wasn't calculated."], "on_the_method": {"known_error": "In our only tests with gaps over 1 eV in r²SCAN, on three oxides and TiCoSb, whose gaps reach 2.2 eV, it fell short of all 14 measured coefficients, typically by a third."}}, "run_times": {"this_property": ["r²SCAN+SOC single point with band energies, 3 runs (10 atoms, 5×5×5 k-mesh): from 11 s (bands at 8 k-points) to 16 s (bands at 10 k-points) on 4 vCPUs (AMD EPYC), summing to 39 s.", "r²SCAN+SOC single point with band energies (10 atoms, 5×5×5 k-mesh, bands at 64 k-points): 10 s on 16 vCPUs (AMD EPYC).", "Gaussian-process model of a hybrid's correction to the bands, 3 runs: 1 to 2 s each on 4 vCPUs (AMD EPYC), summing to 4 s.", "HSE06+SOC single point with band energies, 2 runs (10 atoms, 4×4×4 k-mesh, light settings): 51 s (bands at 13 k-points) and 57 s (bands at 18 k-points) on 16 vCPUs (AMD EPYC).", "BoltzTraP2, band interpolation and Boltzmann transport (10 atoms, 7 bands, 66 irreducible k-points): 6 s on 4 vCPUs (AMD EPYC).", "BoltzTraP2, band interpolation and search for valleys (10 atoms, 7 bands, 66 irreducible k-points): 3 s on 4 vCPUs (AMD EPYC).", "Together these used 35 vCPU-minutes."]}}